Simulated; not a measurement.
{"formula": "K3MnO4", "space_group": "I-42m", "property": "phonon spectrum", "method": {"name": "harmonic phonons by finite displacements in r²SCAN+U", "program": "Our DFT code for the forces and phonopy 4.13 for the interpolation, with our own scripts for the force constants and sums", "known_error": "In our tests of r²SCAN, 11 of 136 crystals with a measured structure had an imaginary mode, and in 7 crystals whose lowest mode was at 20i to 73i cm⁻¹, VASP's lay within 9 cm⁻¹ of it."}, "notes": ["The force constants are from frozen waves at 4 distinct wavevectors, on a superlattice that is at least 11 Å across.", "The LO–TO splitting is from Born charges and ε∞ found by perturbation theory in our DFT code with PBEsol+U, on the crystal as relaxed in PBEsol+U, with a U of 3.9 eV on Mn, so the longitudinal modes and the highest frequency are less sure than the rest.", "The optical frequencies at Γ are without the shift of the longitudinal modes.", "The zone's boundary is listed only where a wave doubles the cell.", "The dispersion's lines are in the reciprocal axes of the conventional cell, and run from Γ up to the wave that doubles the primitive cell. A point with * is interpolated, which is least sure for the lowest branches, and can make a real mode imaginary. At ζ = 0 the longitudinal modes have their shift for that direction.", "A negative frequency is an imaginary one.", "Wavevectors q are in the reciprocal axes of the conventional cell.", "The remaining notes are on the crystal's structure and ground state.", "A real form can lie above another if it is made at high pressure or temperature. DFT can also misrank two forms, as r²SCAN puts rutile above anatase, and hcp Co above bcc.", "In our tests on oxides, the gap in r²SCAN with a U missed measured ones by 0.5 eV on average, and was about as often too wide as too narrow.", "r²SCAN+U can choose the wrong magnetic order, or give one to a crystal that really has none."], "caution": "Some of these results are doubtful; see the notes after them.", "structure": {"cell": {"a": 6.497, "c": 6.925}, "sites": [["K", "2a", 0, 0, 0], ["K", "4d", 0, 0.5, 0.25], ["Mn", "2b", 0, 0, 0.5], ["O", "8i", 0.1516, 0.1516, 0.3599]], "relaxed_in": "r²SCAN+U (U = 1.7 eV on Mn)", "starting_structure": "a calculated one from the Materials Project"}, "values": {"has_imaginary_modes": true, "most_imaginary_frequency_cm-1": -78, "most_imaginary_at": "q = (1/2, 1/2, 0)", "highest_frequency_cm-1": 820, "optical_frequencies_at_gamma_cm-1": [33, 33, 64, 106, 106, 127, 135, 170, 170, 223, 223, 251, 290, 329, 364, 365, 365, 753, 753, 759, 793], "highest_longitudinal_frequency_at_gamma_cm-1": 820, "frequencies_at_zone_boundary_cm-1": {"q = (1/2, 1/2, 0)": [-78, 39, 43, 44, 54, 74, 108, 112, 120, 145, 171, 181, 195, 200, 268, 298, 334, 369, 370, 374, 767, 768, 797, 805], "q = (0, 0, 1)": [-68, -68, -67, 16, 16, 91, 108, 108, 135, 136, 156, 156, 228, 228, 240, 316, 320, 364, 364, 393, 773, 773, 792, 798], "q = (1/2, 0, 1/2)": [-50, 21, 48, 60, 74, 75, 108, 125, 127, 136, 151, 174, 196, 221, 260, 291, 332, 362, 372, 382, 758, 772, 797, 804]}, "dispersion_cm-1": {"(ζ, 0, 0)": {"ζ = 0": [0, 0, 0, 33, 64, 74, 106, 110, 127, 135, 170, 174, 223, 243, 251, 290, 329, 364, 365, 386, 753, 759, 793, 818], "ζ = 1/4*": [-43, -12, 43, 57, 67, 80, 98, 114, 134, 137, 152, 172, 222, 228, 257, 293, 328, 364, 365, 385, 760, 761, 795, 812], "ζ = 1/2*": [-67, -16, 30, 52, 83, 88, 98, 104, 121, 148, 150, 176, 199, 224, 258, 303, 324, 364, 365, 387, 766, 775, 796, 798], "ζ = 3/4*": [-73, -54, -48, 45, 63, 79, 101, 104, 128, 140, 156, 164, 216, 226, 248, 314, 319, 364, 364, 390, 771, 780, 788, 798], "ζ = 1": [-68, -68, -67, 16, 16, 91, 108, 108, 135, 136, 156, 156, 228, 228, 240, 316, 320, 364, 364, 393, 773, 773, 792, 798]}, "(ζ, ζ, 0)": {"ζ = 0": [0, 0, 0, 33, 64, 74, 106, 110, 127, 135, 170, 174, 223, 243, 251, 290, 329, 364, 365, 386, 753, 759, 793, 818], "ζ = 1/8*": [-7, 24, 31, 34, 49, 88, 96, 114, 133, 135, 159, 173, 219, 239, 255, 291, 330, 364, 366, 384, 755, 760, 794, 816], "ζ = 1/4*": [-43, 34, 36, 47, 60, 80, 101, 123, 125, 141, 146, 172, 209, 227, 262, 295, 330, 366, 368, 380, 760, 763, 796, 812], "ζ = 3/8*": [-69, 35, 41, 54, 58, 78, 105, 109, 122, 146, 163, 172, 200, 212, 266, 298, 333, 368, 370, 376, 765, 767, 797, 807], "ζ = 1/2": [-78, 39, 43, 44, 54, 74, 108, 112, 120, 145, 171, 181, 195, 200, 268, 298, 334, 369, 370, 374, 767, 768, 797, 805]}, "(0, 0, ζ)": {"ζ = 0": [0, 0, 0, 33, 33, 91, 106, 106, 127, 170, 170, 196, 223, 223, 251, 290, 336, 364, 365, 365, 753, 753, 793, 820], "ζ = 1/4*": [-28, -28, 31, 31, 46, 100, 105, 105, 111, 171, 171, 186, 224, 224, 252, 291, 336, 363, 363, 368, 756, 756, 795, 815], "ζ = 1/2*": [-56, -56, 42, 42, 68, 84, 101, 101, 118, 159, 169, 169, 227, 227, 249, 296, 332, 362, 362, 378, 763, 763, 798, 804], "ζ = 3/4*": [-67, -67, -45, 36, 36, 98, 103, 103, 131, 136, 161, 161, 228, 228, 243, 306, 327, 363, 363, 389, 770, 770, 794, 799], "ζ = 11/12*": [-68, -68, -65, 20, 20, 93, 107, 107, 135, 135, 157, 157, 228, 228, 240, 314, 322, 364, 364, 392, 773, 773, 792, 798], "ζ = 1": [-68, -68, -67, 16, 16, 91, 108, 108, 135, 136, 156, 156, 228, 228, 240, 316, 320, 364, 364, 393, 773, 773, 792, 798]}}, "density_of_states": {"bin_width_cm-1": 50, "percent_of_modes": [5, 14, 15, 10, 7, 7, 5, 12, 0, 0, 0, 0, 0, 0, 0, 14, 2], "percent_imaginary": 8.0}, "mean_frequency_cm-1": null, "zero_point_energy_meV_per_atom": null, "vibrational_entropy_J_per_K_mol_atoms": null, "isochoric_heat_capacity_J_per_K_mol_atoms": null}, "ground_state": {"method": "r²SCAN+U", "program": "our DFT code", "energy_above_hull_meV_per_atom": 67, "magnetic_order": "antiferromagnetic"}, "notes_on_the_results": {"notes": ["There are imaginary modes at 3 of the 4 wavevectors that were calculated. The lowest calculated mode is 78i cm⁻¹ at q = (1/2, 1/2, 0). It has 53% of its kinetic energy on O and 43% on K. O moves furthest. So the crystal would distort at 0 K, unless zero-point motion prevents it. Heat can make such a structure stable, which harmonic phonons can't show.", "The sums over the modes don't count as values, since they need every mode to be real. With every imaginary mode, which is 8.0% of all, taken as a real one of the same size, the sums over the zone give a mean frequency of 279 cm⁻¹, a zero-point energy of 51.9 meV per atom, and at 298 K an entropy of 30.9 and a heat capacity of 20.6 J/(K·mol of atoms). The lowest gap in the spectrum runs from 268 to 289 cm⁻¹.", "The forces are those of its calculated antiferromagnetic order at 0 K.", "The remaining notes are on the crystal's structure and ground state.", "The crystal lies 67 meV per atom above another structure of this formula, one built by analogy with a form of K₃CrO₄, in space group Pnma."]}, "run_times": {"this_property": ["Our DFT code, r²SCAN+U single point (16 atoms, 108 k-points, spin-polarised): 31 s on 4 vCPUs (AMD EPYC).", "Our DFT code, r²SCAN+U single point, 34 runs (spin-polarised): from 17 s (16 atoms, 108 k-points) to 49 s (32 atoms, 54 k-points) on 16 vCPUs, summing to 17 min.", "Our DFT code, PBEsol+U single point, 5 runs (16 atoms, spin-polarised): from 8 s (3×3×3 k-mesh, light settings) to 21 s (128 k-points) on 4 vCPUs (AMD EPYC), summing to 61 s.", "Our DFT code, PBEsol+U search for the lowest filling of the orbitals, 2 runs (16 atoms, 3×3×3 k-mesh, spin-polarised, light settings): 10 to 12 s each on 4 vCPUs (AMD EPYC).", "Our DFT code, PBEsol+U relaxation (16 atoms, 36 k-points, spin-polarised, 5 steps): 21 s on 4 vCPUs (AMD EPYC).", "Our DFT code, PBEsol+U single point with band energies (16 atoms, 128 k-points, bands at 42 k-points, spin-polarised): 16 s on 16 vCPUs (AMD EPYC).", "Our DFT code, PBEsol+U single point with band energies (16 atoms, 128 k-points, bands at 18 k-points, spin-polarised): 34 s on 4 vCPUs (AMD EPYC).", "Our DFT code, PBEsol+U DFPT permittivity and Born charges with their ground state (16 atoms, 54 k-points, further k-points of its own for the field's response, spin-polarised): 18 s on 16 vCPUs (AMD EPYC).", "phonopy, phonon spectrum and thermal properties from given force constants (8 atoms): 2 s on 4 vCPUs (AMD EPYC).", "phonopy, phonon density of states from given force constants (8 atoms): 2 s on 4 vCPUs (AMD EPYC).", "phonopy, phonon dispersion from given force constants (8 atoms): 2 s on 4 vCPUs (AMD EPYC).", "Together these used 5.0 vCPU-hours."]}}